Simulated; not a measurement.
{"formula": "Bi2MgO6", "space_group": "P4_2/mnm", "property": "point defect", "of": {"defect": "Cl on O's site", "site": ["O", "4f", 0.3035, 0.3035, 0]}, "method": {"name": "HSE06 supercell at one k-point, with the atoms held where r²SCAN left them after a search in PBEsol, and corrected for its size", "program": "VASP 6.6.1, with our DFT code for the band gap and the permittivities, and pydefect 0.10.1 for the correction", "known_error": "Twenty donors' levels were 0.13 eV from measured ones on average, but the eight deeper than 0.1 eV were 0.3 off and the worst 1.2."}, "notes": ["Only the nearest neighbours are listed, so longer bonds may be left out.", "The remaining notes are on the crystal's structure and ground state.", "The ground state's two gaps alone don't show whether spin–orbit coupling has inverted the bands."], "caution": "Some of these results are doubtful; see the notes after them.", "structure": {"cell": {"a": 4.843, "c": 9.762}, "sites": [["Bi", "4e", 0, 0, 0.333], ["Mg", "2a", 0, 0, 0], ["O", "4f", 0.3035, 0.3035, 0], ["O", "8j", 0.3075, 0.3075, 0.3344]], "relaxed_in": "r²SCAN", "starting_structure": "a calculated one from the Materials Project"}, "values": {"host_band_gap_eV": 1.04, "stable_charges": [1, 0], "further_charges_may_be_stable": true, "transition_levels": [{"charges": "+1/0", "above_valence_band_eV": null, "below_conduction_band_eV": null}]}, "ground_state": {"method": "r²SCAN", "program": "our DFT code", "energy_above_hull_meV_per_atom": 14, "magnetic_order": "none"}, "notes_on_the_results": {"notes": ["Charges from +1 to −1 were calculated, in a supercell of 72 atoms whose images lie 9.7 Å apart. There, at one mean-value k-point, away from Γ, VASP relaxed nine defect structures with PBEsol, and then, with r²SCAN, the best at each charge that the defect held. A relaxation stops, often at its first step in the second functional, once it is predicted to gain under 4 meV more in the first or 8 meV in the second, and that gain is counted. One that runs out of steps may have up to 50 meV left. The size correction (after Kumagai and Oba) uses a static permittivity of 12.0 to 16.0 by axis, from our DFT code's perturbation theory with r²SCAN. That functional gives this crystal a direct gap of only 0.10 eV, so the permittivity is a rough one, from a coarse k-mesh that avoids the points of high symmetry. Of two sites it is on the one that is lowest at a charge of +1, by 0.18 eV in PBEsol. Its other charges were started only there, and on another site its levels may differ.", "VASP then ran HSE06 on two of the defect's structures and on the perfect cell, with the atoms held. Those are the states that were stable in r²SCAN or might become so, and the hybrid hasn't tested any other charge. The valence-band top is the perfect cell's highest level, moved by r²SCAN's step from its k-point to the true top, and the gap of 1.0 eV is HSE06's by our DFT code. These values leave out spin–orbit coupling, which widens the ground state's gap by 0.04 eV.", "As the Fermi level rises through the gap, the defect's charge goes from +1 to 0. (+1/0) isn't settled: at a charge of 0, not every starting structure settled in the search for a distortion that traps its electron. It isn't known whether the defect can turn negative.", "Counting from the valence-band top, the study from r²SCAN's energies, in the same gap, has (+1/0) not settled.", "At a charge of +1, it has 1 Mg at 2.29 Å and 2 Bi at 2.49 Å, where O had 1 Mg at 2.08 Å and 2 Bi at 2.11 Å.", "In HSE06 some of the charge is in a band at a charge of 0, so that state is left out.", "At a charge of −1 the extra electrons spread widely from each of the search's usual starting structures that settled in PBEsol, whose conduction band lies too low. So four distorted starting structures were relaxed again at a k-point where that band lies 0.83 eV higher. None gave a settled structure with those electrons localised in the gap. A DX centre isn't ruled out.", "These further numbers aren't settled. A state at a charge of 0 isn't counted, since some of the charge is in a band. If it is counted, then by HSE06's own states, at +1 and 0, (+1/0) lies 0.59 eV inside the conduction band. The energy of so spread an electron depends on the cell. At its one k-point, the perfect crystal's lowest empty level lies 0.84 eV above the conduction-band bottom, and the electron gains up to 0.14 eV by exchange with itself.", "In r²SCAN the crystal's bands meet or nearly do, so its step to the valence-band top is rough.", "The remaining notes are on the crystal's structure and ground state.", "In r²SCAN, a gap as narrow as this crystal's is often half the real one, or less."]}, "run_times": {"this_property": ["Our DFT code, HSE06 single point (18 atoms, 64 k-points): 32 s on 16 vCPUs (AMD EPYC).", "Our DFT code, r²SCAN single point with band energies (18 atoms, 72 k-points, bands at 4 k-points): 19 s on 4 vCPUs (Intel Xeon).", "Our DFT code, r²SCAN DFPT permittivity and Born charges with their ground state (18 atoms, 75 k-points): 2.5 min on 16 vCPUs (AMD EPYC).", "Our DFT code, r²SCAN DFPT Γ-point phonons with their ground state (18 atoms, 75 k-points): 15 min on 16 vCPUs (AMD EPYC).", "pydefect, finite-size charge corrections, 9 runs: 2 to 3 s each on 4 vCPUs, summing to 23 s.", "Its runs, timed or not, include those on the perfect crystal, and the semilocal search for the defect's structures."]}}